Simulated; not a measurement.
{"formula": "CsPaTe2Cl", "space_group": "P2_1/m", "property": "band gap", "method": {"name": "HSE06, without phonons or spin–orbit coupling", "program": "dft", "known_error": "We have no test on such magnets, and in our tests on four magnetic dioxides of actinides HSE06 missed the measured gap by 0.3 eV on average."}, "notes": ["Whether the gap is direct is judged in the zone of the magnetic cell, which is twice as large as the crystal's primitive cell and folds its bands.", "Spin–orbit coupling, which is left out, splits a partly filled f shell, and may change this gap markedly.", "The remaining notes are on the crystal's structure and ground state.", "Few compounds of Pa have been made, so a missing competing phase is likelier than usual.", "A partly filled 5f shell has several states in r²SCAN, and a calculation can end in one that is up to 0.1 eV per atom above the lowest, with another gap and another ranking of the magnetic orders.", "r²SCAN puts the filled 5f levels of protactinium too high and the empty ones too low, so the real gap may be much wider than r²SCAN's.", "r²SCAN+rVV10 can choose the wrong magnetic order, or give one to a crystal that really has none."], "caution": "The crystal's structure or ground state is in some doubt; see the notes after the results.", "structure": {"cell": {"a": 9.495, "b": 4.522, "c": 9.856, "beta": 110.02}, "sites": [["Cs", "2e", 0.1798, 0.25, 0.2835], ["Pa", "2e", 0.3481, 0.25, 0.8026], ["Te", "2e", 0.6064, 0.25, 0.3825], ["Te", "2e", 0.6949, 0.25, 0.9904], ["Cl", "2e", 0.0597, 0.25, 0.6607]], "relaxed_in": "r²SCAN+rVV10", "starting_structure": "a calculated one from the Alexandria database"}, "values": {"band_gap_eV": 2.25, "gap_type": "indirect", "least_direct_gap_eV": 2.33, "band_gap_with_spin_orbit_eV": null}, "ground_state": {"method": "r²SCAN+rVV10", "program": "dft", "energy_above_hull_meV_per_atom": 22, "band_gap_eV": 0.77, "band_gap_with_spin_orbit_eV": 0.59, "magnetic_order": "antiferromagnetic"}, "notes_on_the_results": {"notes": ["HSE06 with spin–orbit coupling isn't set up here for magnets. The change that the coupling makes in r²SCAN+rVV10 would leave a gap of 2.07 eV, but what it does to this partly filled shell there needn't hold in HSE06.", "The remaining notes are on the crystal's structure and ground state.", "The crystal's relaxation moved far from the starting structure.", "The ground state's moments on protactinium are the spins alone, without the orbital moments that spin–orbit coupling brings. The real moments on protactinium, and their order, may be quite different, or they may vanish."]}, "run_times": {"this_property": ["HSE06 single point with band energies, 2 runs (20 atoms, 12 k-points, bands at 7 k-points, spin-polarised): 24 to 25 min each on 32 vCPUs (Intel Xeon).", "PBEsol+U single point, 2 runs (20 atoms, 4 k-points, spin-polarised): 99 s to 9.5 min each on 4 vCPUs (Intel Xeon).", "PBEsol+U search for the lowest filling of the orbitals (20 atoms, 4 k-points, spin-polarised, light settings): 14 min on 4 vCPUs (Intel Xeon).", "Together these used 28 vCPU-hours."]}}